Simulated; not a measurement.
{"formula": "YInSn2", "space_group": "I4/mmm", "property": "electric field gradients and quadrupole couplings", "method": {"name": "r²SCAN", "program": "dft", "known_error": "In our tests on 74 crystals, 83 quadrupole couplings of various elements lay typically 10% from the measured ones, and within 25% four times in five, though small ones can be far off."}, "notes": ["The gradients are for atoms at rest. Vzz is the tensor's principal value of largest size. A coupling is the size of eQVzz/h, for the isotope's tabulated quadrupole moment Q (Stone, IAEA, INDC(NDS)-0833, 2021).", "Spin–orbit coupling is left out, which can move the gradients at and beside In and Sn. In our tests it moved some heavy elements' by next to nothing, and Bi's in Bi₂Se₃ by over half.", "The remaining notes are on the crystal's structure and ground state.", "r²SCAN puts grey tin, the reference for Sn, about 0.1 eV per atom too far below white tin, the metal (against the real difference in Mehl et al., arXiv:2010.07168). So a metal's formation energy can be about 0.1 eV too high for each Sn atom, as our fit to measured intermetallics also finds, with a wide scatter. That changes its energy above the hull only where elemental Sn is a competing phase."], "caution": "Some of these results are doubtful; see the notes after them.", "values": {"sites": {"Y": {"Vzz_1e21_V_per_m2": -2.05, "asymmetry": 0.0}, "In": {"Vzz_1e21_V_per_m2": 13.6, "asymmetry": 0.0, "Vzz_axis": "along c", "isotope": "115In", "quadrupole_coupling_size_MHz": 255, "highest_NQR_line_MHz": 42.4}, "Sn": {"Vzz_1e21_V_per_m2": -11.2, "asymmetry": 0.0}}}, "structure": {"cell": {"a": 4.547, "c": 9.834}, "sites": [["Y", "2a", 0, 0, 0], ["In", "2b", 0, 0, 0.5], ["Sn", "4d", 0, 0.5, 0.25]], "relaxed_in": "r²SCAN", "starting_structure": "a calculated one from the Alexandria database"}, "ground_state": {"method": "r²SCAN", "program": "dft", "energy_above_hull_meV_per_atom": 51, "magnetic_order": "none"}, "notes_on_the_results": {"notes": ["By Löwdin's projections, In's p orbital along the axis of Vzz holds 0.47 electrons, and the two across it 0.69 each on average. These counts move charge from anions to cations, so they compare only between sites with like neighbours, and to about 0.03 electron. In our tests such counts followed large changes of a gradient, but not always those of about 10%.", "At Y and Sn, a coarser mesh of k-points may change the gradient by up to a quarter, or by 0.04 × 10²¹ V/m² where it is small.", "The remaining notes are on the crystal's structure and ground state.", "Another structure of this formula, one from Alexandria in space group P4/mmm, lies 14 meV per atom below the crystal."]}, "run_times": {"this_property": ["r²SCAN single point with electric field gradients (4 atoms, 10,976 k-points): 18 s on 16 vCPUs (Intel Xeon).", "r²SCAN single point with electric field gradients (4 atoms, 3,888 k-points): 21 s on 4 vCPUs (AMD EPYC).", "r²SCAN single point (4 atoms, 2,025 k-points): 18 s on 4 vCPUs (AMD EPYC).", "Together these used 7.4 vCPU-minutes."]}}